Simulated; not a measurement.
{"formula": "TiS3", "space_group": "P2_1/m", "property": "the electronic and static permittivities, Born charges and optical vibrations at Γ", "method": {"name": "the dielectric response, starting from the crystal as relaxed in B3LYP", "program": "our DFT code", "run_in": "B3LYP", "as_run": ["Our DFT code calculated the response to a field and the vibrations at Γ by perturbation theory in B3LYP, for the relaxed crystal. The force constants come from a coarser k-mesh than usual, and are corrected by the change that r²SCAN shows between the two."], "by_quantity": ["birefringence: B3LYP, of the electrons alone, at long wavelengths; in size", "refractive index: B3LYP, of the electrons alone, at long wavelengths"], "in_general": "Perturbation theory gives the electronic permittivity and, except in most magnets, the Born charges. Where it can't take the ground state's functional, another stands in. Harmonic vibrations give the ions' part. Against measurements, r²SCAN's electronic permittivity was typically 5% off (HSE06's 2%), at worst 31% high or 66% low, and the top frequency 3%. Across 120 crystals, r²SCAN's static permittivity was typically 4% off below 20, and 21% above. Our DFT code gives the electrons' response and force constants. A repeat uses VASP. Our own scripts take slopes where runs give only forces or Berry phases, impose symmetry and sum rules, find the modes, and apply Gonze and Lee's formulas."}, "notes": ["Our DFT code calculated the response to a field and the vibrations at Γ by perturbation theory in B3LYP, for the relaxed crystal. The force constants come from a coarser k-mesh than usual, and are corrected by the change that r²SCAN shows between the two."], "caution": "Some of these results are doubtful; see the notes after them.", "structure": {"cell": {"a": 5.144, "b": 3.455, "c": 12.277, "beta": 91.7}, "sites": [["Ti", "2e", 0.2425, 0.25, 0.391], ["S", "2e", -0.0355, 0.25, 0.7319], ["S", "2e", 0.5681, 0.25, 0.732], ["S", "2e", 0.7475, 0.25, 0.4656]], "relaxed_in": "B3LYP", "starting_structure": "a measured one from the Crystallography Open Database"}, "values": {"electronic_permittivity": 5.56, "static_permittivity": 8.8, "refractive_index": 2.359, "birefringence": 1.241, "lowest_optical_vibration_at_Γ_in_cm⁻¹": 66, "highest_vibration_at_Γ_without_the_longitudinal_shift_in_cm⁻¹": 572, "highest_vibration_at_Γ_with_the_longitudinal_shift_in_cm⁻¹": 573}, "notes_on_the_results": {"notes": ["Electronic permittivity ε∞, with the ions held: 7.91 along b, and from 2.47 to 6.31 in the plane of a and c, with a mean of 5.56. Well below the gap and above the vibrations, the mean gives a refractive index of 2.359, and the birefringence is 1.241. Light that passes straight through the layers has indices of 2.513 and 2.812, which differ by 0.299.", "Born charges in e, as means over directions: Ti +3.00 (principal values +0.72, +2.56 and +5.73), S1 −0.65 (principal values −1.60, −0.47 and +0.12), S2 −0.65 (principal values −1.60, −0.47 and +0.12), S3 −1.70 (principal values −2.53, −2.16 and −0.41).", "Static permittivity, with the ions free and the cell held: 14.7 along b, and from 2.52 to 9.21 in the plane of a and c, with a mean of 8.83. For a field straight across the layers it is 2.52. Of the 3.26 that the ions add to the mean, 2.23 comes from the vibration at 264 cm⁻¹ (kinetic energy 63% Ti and 37% S) and 0.65 from that at 171 cm⁻¹ (94% S). The polar vibrations' mean frequency, weighted by what each adds and taken over inverse squares, is 234 cm⁻¹. That leaves out those under 171 cm⁻¹, which together add only 0.06.", "Optical vibrations at Γ, without the longitudinal shift, run from 66 to 572 cm⁻¹, and number 21. The lowest one's kinetic energy is 66% S and 34% Ti, and the highest one's 98% S. With the field that a long polar wave brings, the highest frequency in any direction is 573 cm⁻¹."], "on_the_method": {"caveats": ["Its layers, chains or molecules are all but unbound in this functional, so its volume probably depends on where the relaxation stopped."]}}, "run_times": {"this_calculation": ["Our DFT code, B3LYP DFPT Γ-point phonons with their ground state (8 atoms, 30 k-points): 12 min on 16 vCPUs (AMD EPYC).", "Our DFT code, r²SCAN DFPT Γ-point phonons with their ground state, 2 runs (8 atoms): 64 s (30 k-points) and 2.2 min (168 k-points) on 16 vCPUs (AMD EPYC).", "Our DFT code, B3LYP single point (8 atoms, 40 k-points): 38 s on 16 vCPUs (AMD EPYC).", "Our DFT code, B3LYP DFPT permittivity and Born charges with their ground state (8 atoms, 40 k-points): 10 min on 16 vCPUs (Intel Xeon).", "Our DFT code, B3LYP DFPT permittivity and Born charges with their ground state (8 atoms, 168 k-points): 16 min on 32 vCPUs (AMD EPYC).", "Together these used 15 vCPU-hours."]}}